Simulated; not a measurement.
{"formula": "KCuO2", "space_group": "Cmcm", "property": "relaxed structure and formation energy", "method": {"name": "r²SCAN", "program": "dft", "known_error": "On oxides and halides in our tests, it missed measured formation enthalpies by 0.07 eV per atom and volumes by 1% on average. Its competing phases and elements may have used any of our builds. Put on one zero, their energies agreed within 0.13 meV per atom in nine of ten, but about one magnetic run in fifty ended in another state."}, "notes": ["A learned potential took the relaxation's first steps, and DFT finished it. No distortion of lower symmetry was looked for, except any that an order of spins or orbitals brings, so the crystal may be unstable against one.", "The hull is built from a list of measured and predicted phases of these elements, in the same method. Most of those were relaxed by a learned potential and then loosely by DFT, which in a few left the potential's cell as it was.", "In our tests the cohesive energies of 22 transition metals missed by 0.4 eV per atom on average, and a compound carries its elements' errors in proportion.", "The formation energy is relative to bcc K, fcc Cu and O₂ molecules.", "In our tests on oxides and fluorides of Cu or Ag that is beyond divalent, the gap in r²SCAN was typically 45 to 65% narrower than HSE06's, which may itself be too wide."], "caution": "Some of these results are doubtful; see the notes after them.", "values": {"formation_energy_eV_per_atom": -1.161, "energy_above_hull_meV_per_atom": 0, "cohesive_energy_eV_per_atom": 3.77, "band_gap_eV": 1.27, "gap_is_direct": false, "least_direct_gap_eV": 1.68, "density_g_per_cm3": 3.24, "volume_Å3_per_atom": 17.27, "magnetic_order": "none", "dimensions_of_bonding": 3, "is_polar": false, "nearest_neighbours_Å": {"Cu–O": 1.82, "K–O": 2.66}, "neighbours": {"K": "6 O (2 at 2.66 and 4 at 2.79 Å)", "Cu": "4 O at 1.82 Å [CuO₄ square, angles 84 to 98°]", "O": "2 Cu at 1.82 Å (96° apart) and 3 K (1 at 2.66 and 2 at 2.79 Å)"}, "shortest_distances_of_other_pairs_Å": {"Cu–Cu": 2.7, "K–Cu": 3.21, "K–K": 3.69}, "lowest_mixture_of_other_formulas": [{"formula": "K4Cu3O6", "space_group": "C2/m", "share_of_atoms": 0.65, "formation_energy_eV_per_atom": -1.205, "structure_is_by_analogy": true}, {"formula": "CuO", "space_group": "C2/c", "share_of_atoms": 0.2, "formation_energy_eV_per_atom": -0.771, "structure_is_from": "the Materials Project"}, {"formula": "KO2", "space_group": "P2_1/c", "share_of_atoms": 0.15, "formation_energy_eV_per_atom": -0.941, "structure_is_from": "the Materials Project"}], "energy_above_that_mixture_meV_per_atom": -82}, "measured": ["Measured at an unlisted temperature: a = 4.370 Å, b = 11.750 Å and c = 5.420 Å (Hestermann and Hoppe, Zeitschrift für anorganische und allgemeine Chemie 367, 249, 1969; COD 1527505). The relaxed volume is 0.7% smaller. In the measured cell, the relaxed fractional coordinates put every atom within 0.03 Å of its measured place.", "Measurements find no magnetic order (diamagnetic; quoted by Choudhury et al., arXiv:1504.06268, 2015).", "Measured: volume 17.39 Å³/atom (diffraction)."], "structure": {"cell": {"a": 4.419, "b": 11.592, "c": 5.393}, "sites": [["K", "4c", 0, 0.1981, 0.25], ["Cu", "4c", 0, 0.4977, 0.25], ["O", "8f", 0, 0.3949, -0.0044]], "relaxed_in": "r²SCAN", "before_relaxation": {"source": "a measured one from the Crystallography Open Database", "space_group": "Cmcm", "cell": {"a": 4.37, "b": 11.75, "c": 5.42}, "sites": [["K", "4c", 0, 0.2, 0.25], ["Cu", "4c", 0, 0.5, 0.25], ["O", "8f", 0, 0.394, 0]]}}, "notes_on_the_results": {"notes": ["Through its 4 O, Cu shares edges with 2 Cu. That count leaves out K.", "Learned potentials relaxed some other structures of this formula and put them higher, and DFT didn't calculate them, so one may still be lower. The nearest is in space group C2/m, and is estimated to lie about 55 meV per atom higher.", "The relaxed crystal is itself among the listed phases, one from the Materials Project, and the Materials Project or the COD lists a sample in its space group.", "No moments survive from a start with parallel spins.", "The band gap is indirect, from Γ to a point near k = (0, 1, 0.48). The least direct gap lies at a point near k = (0, 1, 0.39). Here k is in the reciprocal axes of the conventional cell."]}, "run_times": {"relaxation_and_ground_state": ["r²SCAN single point, 2 runs (8 atoms): 10 s (72 k-points, spin-polarised) and 10 s (320 k-points) on 4 vCPUs (AMD EPYC).", "r²SCAN relaxation (8 atoms, 72 k-points, 6 steps): 11 s on 4 vCPUs (AMD EPYC).", "r²SCAN single point with band energies, 5 runs (8 atoms, 72 k-points): from 6 s (bands at 8 k-points) to 9 s (bands at 96 k-points) on 4 vCPUs (AMD EPYC), summing to 36 s.", "Together these used 4.5 vCPU-minutes."]}}